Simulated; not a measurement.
{"formula": "Ti5Ta5P6", "space_group": "Amm2", "property": "Bader charges", "method": {"name": "r²SCAN, with Bader's analysis of the density", "program": "our DFT code", "known_error": "In our tests on over 100 crystals, our DFT code's and VASP's mean charges of an element differed by 0.01 e in the median, and by about 0.3 e at most, in perchlorates, where our DFT code's match a calculation with all the electrons."}, "notes": ["Sites are numbered by element in the order of the structure's list, and are given only where an element's atoms differ by 0.05 e or more.", "A Bader charge is not an oxidation state: in a salt it's usually smaller, and in an alloy it also counts how the atoms share the space.", "Our own script averages the atoms' charges, and gives any maximum of the density on a bond between two like atoms of a non-metal or metalloid to those atoms.", "Electrons between the atoms, as in an electride, count as an atom's unless the density has a maximum there.", "The values leave out spin–orbit coupling."], "structure": {"cell": {"a": 5.078, "b": 12.621, "c": 7.253}, "sites": [["Ti", "2a", 0, 0, 0], ["Ti", "8f", 0.2488, 0.1664, 0.2487], ["Ta", "2b", 0.5, 0, 0.5022], ["Ta", "4d", 0, 0.1274, 0.6204], ["Ta", "4e", 0.5, 0.1242, 0.8737], ["P", "2a", 0, 0, 0.3541], ["P", "2b", 0.5, 0, 0.1432], ["P", "4d", 0, 0.1936, 0.945], ["P", "4e", 0.5, 0.1981, 0.5506]], "relaxed_in": "r²SCAN", "starting_structure": "a calculated one from the Alexandria database"}, "values": {"mean_charges_e": {"Ti": 1.19, "Ta": 0.93, "P": -1.76}, "charges_of_unlike_sites_e": {"Ti1": 1.28, "Ti2": 1.17}, "mean_basin_volumes_Å3": {"Ti": 9.6, "Ta": 15.4, "P": 17.9}}, "ground_state": {"method": "r²SCAN", "program": "our DFT code", "energy_above_hull_meV_per_atom": 81, "magnetic_order": "none"}, "run_times": {"this_property": ["Our DFT code, r²SCAN single point with Bader charges (16 atoms, 420 k-points): 40 s on 16 vCPUs (Intel Xeon)."]}}